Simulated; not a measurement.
{"formula": "Ni2S3", "space_group": "R-3c", "property": "relaxed structure and formation energy", "method": {"name": "r²SCAN", "program": "dft", "known_error": "On magnetic metals in our tests, it missed measured formation enthalpies by 0.08 eV per atom and volumes by 2% on average. Its competing phases and elements may have used any of our builds. Put on one zero, their energies agreed within 0.13 meV per atom in nine of ten, but about one magnetic run in fifty ended in another state."}, "notes": ["A learned potential took the relaxation's first steps, and DFT finished it. No distortion of lower symmetry was looked for, except any that an order of spins or orbitals brings, so the crystal may be unstable against one.", "The hull is built from a list of measured and predicted phases of these elements, in the same method. Most of those were relaxed by a learned potential and then loosely by DFT, which in a few left the potential's cell as it was.", "In our tests the cohesive energies of 22 transition metals missed by 0.4 eV per atom on average, and a compound carries its elements' errors in proportion.", "The states at the Fermi level are averaged over about 0.1 eV.", "The formation energy is relative to ferromagnetic fcc Ni and orthorhombic S₈.", "Our list of phases has no other structure of this formula, so none was compared.", "Without a U, r²SCAN can turn an insulating sulfide or selenide with moments into a metal, as r²SCAN did GaV₄S₈ in our tests, though most such metals had no gap in HSE06 either."], "caution": "Some of these results are doubtful; see the notes after them.", "values": {"formation_energy_eV_per_atom": -0.373, "energy_above_hull_meV_per_atom": 94, "cohesive_energy_eV_per_atom": 4.01, "band_gap_eV": 0.0, "states_at_fermi_level_per_eV_per_atom": 0.33, "unenhanced_sommerfeld_coefficient_mJ_per_K2_per_mol_of_atoms": 0.79, "density_g_per_cm3": 4.77, "volume_Å3_per_atom": 14.87, "magnetic_order": "antiferromagnetic", "kind_of_order_is_decided_in_this_method": true, "net_moment_μB_per_formula_unit": 0.0, "dimensions_of_bonding": 3, "is_polar": false, "nearest_neighbours_Å": {"Ni–S": 2.28}, "neighbours": {"Ni": "6 S (3 at 2.28 and 3 at 2.32 Å) [NiS₆ octahedron, angles 83 to 100°]", "S": "4 Ni (2 at 2.28 and 2 at 2.32 Å)"}, "shortest_distances_of_other_pairs_Å": {"Ni–Ni": 2.98}, "lowest_mixture_of_other_formulas": [{"formula": "Ni3S4", "space_group": "Fd-3m", "share_of_atoms": 0.7, "formation_energy_eV_per_atom": -0.484, "structure_is_from": "the Materials Project"}, {"formula": "NiS2", "space_group": "Pa-3", "share_of_atoms": 0.3, "formation_energy_eV_per_atom": -0.429, "structure_is_from": "the Materials Project"}], "energy_above_that_mixture_meV_per_atom": 94}, "structure": {"cell": {"a": 5.79, "c": 15.363}, "sites": [["Ni", "12c", 0, 0, 0.1529], ["S", "18e", 0.3058, 0, 0.25]], "relaxed_in": "r²SCAN", "before_relaxation": {"source": "a calculated one from the Alexandria database", "space_group": "R-3c", "cell": {"a": 5.812, "c": 15.296}, "sites": [["Ni", "12c", 0, 0, 0.1519], ["S", "18e", 0.3046, 0, 0.25]]}}, "notes_on_the_results": {"notes": ["Through its 6 S, Ni shares a face with 1 Ni, edges with 3 Ni, and corners with 9 Ni (Ni–S–Ni 121 to 133°).", "The relaxed crystal is itself among the listed phases, one built by analogy with a form of Co₂S₃.", "DFT often gives a metal weak moments that the real one lacks, so this one's may not be real."]}, "run_times": {"relaxation_and_ground_state": ["The learned potential PET-OMat, first guess at the structure, which DFT may not use (10 atoms): 10 s on 4 vCPUs (AMD EPYC).", "r²SCAN single point, 8 runs (10 atoms): from 8 s (7×7×7 k-mesh, light settings) to 46 s (7×7×7 k-mesh, spin-polarised, light settings) on 4 vCPUs, summing to 2.6 min.", "r²SCAN single point, 7 runs (spin-polarised): from 10 s (10 atoms, 7×7×7 k-mesh, light settings) to 24 s (20 atoms, 216 k-points, light settings) on 16 vCPUs (AMD EPYC), summing to 1.9 min.", "r²SCAN relaxation, 3 runs (10 atoms, 320 k-points): from 5 s (6 steps) to 19 s (spin-polarised, 5 steps) on 16 vCPUs (AMD EPYC), summing to 31 s.", "r²SCAN single point with band energies (10 atoms, 9×9×9 k-mesh, bands at 189 k-points, spin-polarised): 27 s on 16 vCPUs (AMD EPYC).", "Together these used 58 vCPU-minutes."]}}